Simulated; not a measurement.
{"formula": "CuAuSeS3", "space_group": "P2_1/m", "property": "refractive index and optical absorption", "method": {"name": "r²SCAN by independent particles, moved to HSE06's gap, without excitons, local fields, phonons or spin–orbit coupling", "program": "dft", "known_error": "In our tests on 54 crystals with direct gaps over 1.2 eV, it missed the refractive index measured below the gap by 3% on average, while Abbe numbers were about a quarter too high, and absorption near the edge was often only half the measured."}, "notes": ["Local fields, which are strong in a molecule or a molecular ion, would lower the index most along its bonds, and can halve the birefringence. If p, d or f levels of Au form a band edge, spin–orbit coupling mixes them, which can brighten a weak or forbidden transition, though not one that parity forbids.", "The onsets share the error of HSE06's gap. In our tests on 80 compounds of Cu or Ag, HSE06 missed the measured gap by 0.35 eV on average, and was usually too narrow.", "Coordinates of k are in the reciprocal axes of the conventional cell.", "The remaining notes are on the crystal's structure and ground state.", "r²SCAN puts Cu's and Ag's filled d levels too high, so such a compound's gap is typically 0.6 to 1.1 eV too narrow, and can close."], "caution": "Some of these results are doubtful; see the notes after them.", "structure": {"cell": {"a": 4.467, "b": 7.074, "c": 7.73, "beta": 92.88}, "sites": [["Cu", "2e", 0.4449, 0.25, 0.3308], ["Au", "2a", 0, 0, 0], ["Se", "2e", 0.5637, 0.25, 0.6434], ["S", "2e", 0.6758, 0.25, 0.0745], ["S", "4f", 0.1239, 0.5052, 0.3034]], "relaxed_in": "r²SCAN", "starting_structure": "a calculated one from the Open Quantum Materials Database"}, "values": {"refractive_index_at_long_wavelengths": 3.38, "electronic_permittivity": 11.4, "refractive_index_at_589_nm": 4.08, "refractive_index_at_589_nm_by_polarisation": {"at 42° from a": 3.8, "at 40° from c": 4.18, "along b": 4.47}, "birefringence_at_long_wavelengths": 0.678, "birefringence_at_589_nm": 0.666, "abbe_number": null, "onset_of_direct_absorption_at_1_per_μm_eV": 1.65, "onset_above_band_gap_eV": 0.65, "onset_of_direct_absorption_at_10_per_μm_eV": 1.78, "direct_absorption_at_589_nm_per_μm": 29, "efficiency_of_an_ideal_solar_cell_0.5_μm_thick_by_direct_absorption_percent": 15.1}, "ground_state": {"method": "r²SCAN", "program": "dft", "energy_above_hull_meV_per_atom": 40, "magnetic_order": "none"}, "notes_on_the_results": {"notes": ["Every transition is moved up by 0.61 eV, which makes the least direct gap 1.65 eV, as in HSE06. The band gap in HSE06 is 1.00 eV, and without phonons nothing is absorbed between the two.", "The transition across r²SCAN's least direct gap, at a point near k = (0.41, 0, 0.12), is weak: its Kane energy 2|p|²/m is 0.33 eV, as a mean over polarisations. The first transition at that point whose mean Kane energy is 1 eV or more lies 0.68 eV higher.", "The polarisations' onsets lie close together: their spread, from where one reaches 1 per μm to where all do, is 0.02 eV.", "Up to 9 eV, the mean ε₂, smoothed by 0.1 eV, has peaks of 15 at 2.4 eV, 11 at 3.4 eV, 7.8 at 5.4 eV and 7.2 at 6.7 eV.", "Light of 589 nm lies above the direct gap, so the index there is the real part of a complex one, which we haven't tested and which can change fast with the wavelength. The mean index doesn't rise from 656 nm to 486, where it is 4.80 and 2.93, so it has no Abbe number.", "Sunlight (AM1.5G) offers 48.2 mA/cm² above the band gap of 1.00 eV, of which a film 500 nm thick on a mirror, with no reflection at its front, absorbs 23.7 by direct transitions. With only the radiative loss of a perfect absorber with that gap, a film's efficiency would be 15.1%. With so indirect a gap a real film also absorbs with a phonon's help, as silicon does, and could be far more efficient.", "Spin–orbit coupling, which is left out, widens the least direct gap by 0.05 eV, and may move the onsets by as much."]}, "run_times": {"this_property": ["HSE06 single point with band energies (12 atoms, 72 k-points, bands at 8 k-points): 32 s on 16 vCPUs (Intel Xeon).", "r²SCAN single point with independent-particle optics (12 atoms, 144 k-points, 72-point k-mesh for the optics, 120 bands, k·p interpolation between the k-points): 98 s on 4 vCPUs (Intel Xeon).", "r²SCAN single point with independent-particle optics (12 atoms, 144 k-points, 1 k-point for the optics, 18 empty bands): 47 s on 4 vCPUs (Intel Xeon).", "Together these used 18 vCPU-minutes."]}}